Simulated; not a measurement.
{"formula": "YHf2N3", "space_group": "Immm", "property": "Bader charges", "method": {"name": "r²SCAN, with Bader's analysis of the density", "program": "our DFT code", "known_error": "In our tests on over 100 crystals, our DFT code's and VASP's mean charges of an element differed by 0.01 e in the median, and by about 0.3 e at most, in perchlorates, where our DFT code's match a calculation with all the electrons."}, "notes": ["A Bader charge is not an oxidation state: in a salt it's usually smaller, and in an alloy it also counts how the atoms share the space.", "Our own script averages the atoms' charges, and gives any maximum of the density on a bond between two like atoms of a non-metal or metalloid to those atoms.", "Electrons between the atoms, as in an electride, count as an atom's unless the density has a maximum there.", "The values leave out spin–orbit coupling."], "caution": "The crystal's structure or ground state is in some doubt; see the notes after the results.", "values": {"mean_charges_e": {"Y": 1.79, "Hf": 2.1, "N": -2.0}, "mean_basin_volumes_Å3": {"Y": 12.2, "Hf": 11.5, "N": 13.1}}, "structure": {"cell": {"a": 3.26, "b": 4.648, "c": 9.838}, "sites": [["Y", "2a", 0, 0, 0], ["Hf", "4i", 0, 0, 0.3346], ["N", "2d", 0.5, 0, 0.5], ["N", "4j", 0.5, 0, 0.1782]], "relaxed_in": "r²SCAN", "starting_structure": "a calculated one from the Alexandria database"}, "ground_state": {"method": "r²SCAN", "program": "our DFT code", "energy_above_hull_meV_per_atom": 51, "magnetic_order": "none"}, "notes_on_the_results": {"notes": ["The remaining notes are on the crystal's structure and ground state.", "Another structure of this formula, one from OQMD in space group P-3m1, lies 35 meV per atom below the crystal."]}, "run_times": {"this_property": ["Our DFT code, r²SCAN single point with Bader charges (6 atoms, 1,125 k-points): 18 s on 4 vCPUs (AMD EPYC)."]}}